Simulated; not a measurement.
{"formula": "FeCo2", "space_group": "P2/m", "property": "orbital make-up of the electronic states", "method": {"name": "r²SCAN, with Löwdin's projections of the states", "program": "our DFT code", "known_error": "In our tests on 61 crystals, our DFT code and VASP agreed within 0.05 eV on a centre and 1 point on a share nine times in ten, but another choice of orbitals often changes a share by 10 to 60% of itself, and typically moves a centre by 0.1 eV, or by 0.3 for an early metal's d and 0.7 for a metal's p."}, "notes": ["Our DFT code projects the states on free atoms' orbitals, made orthogonal by Löwdin's method, and our own script averages over energy, so counts and shares are approximate.", "A shell's centre is the mean energy of the middle 80% of its filled states, over all its element's atoms, and its marks are the means around their 10% and 90% points. Its count includes its share of the bonds, so a formally empty shell has one too.", "Energies are from the Fermi level, and states are counted down to −12 eV. A shell may have gaps between its marks, so its centre is a mean and needn't be a level. Weight in a distant band can pull a mark far out, and the centre too.", "Densities of states are of both spins, and are converged to about 5%, except beside narrow peaks and in dips. Those at the Fermi level are averaged over about 0.1 eV, so beside a steep edge they take in its tail.", "The rest of the states lies in shells that aren't named, such as most elements' outer s, or in no orbital, as between the atoms. Most metals' empty p shells aren't projected on, so their neighbours' counts and shares take in part of that weight.", "The remaining notes are on the crystal's structure and ground state.", "r²SCAN puts the magnetic metals Cr, Fe and Co too low in energy beside many of their compounds, so one that has been made can seem unstable, most of all where that element is among its competing phases.", "r²SCAN can give a metal moments that are too large, or that the real one lacks, and can choose the wrong order."], "caution": "The crystal's structure or ground state is in some doubt; see the notes after the results.", "values": {"filled_shells": {"Fe 3d": {"electrons_per_atom": 6.7, "centre_eV": -3.04, "lower_mark_eV": -5.2, "upper_mark_eV": -1.3}, "Co 3d": {"electrons_per_atom": 7.7, "centre_eV": -3.19, "lower_mark_eV": -5.2, "upper_mark_eV": -1.5}}, "states_at_the_fermi_level_per_eV_per_atom": 0.71, "mean_states_per_eV_per_atom_in_ranges_from_the_fermi_level": {"−1.5 to 0 eV": 0.58, "−0.3 to 0 eV": 0.64, "0 to 0.3 eV": 0.79, "0 to 1.5 eV": 1.07}, "shares_at_the_fermi_level_percent": {"Co 3d": 66, "Fe 3d": 20, "the rest": 14}, "states_at_the_fermi_level_per_eV_per_atom_of_its_element": {"Fe 3d": 0.42, "Co 3d": 0.7}}, "structure": {"cell": {"a": 2.446, "b": 3.986, "c": 6.915, "beta": 89.86}, "sites": [["Fe", "2m", 0.331, 0, 0.3314], ["Co", "1a", 0, 0, 0], ["Co", "1f", 0, 0.5, 0.5], ["Co", "2n", 0.3396, 0.5, 0.8342]], "relaxed_in": "r²SCAN", "starting_structure": "a calculated one from the Alexandria database"}, "ground_state": {"method": "r²SCAN", "program": "our DFT code", "energy_above_hull_meV_per_atom": 58, "magnetic_order": "ferromagnetic"}, "notes_on_the_results": {"notes": ["Within 1.5 eV of the Fermi level the density of states, per eV and atom and averaged over about 0.1 eV, is highest (1.32) at the lower end of that range. Within 1.5 eV of the Fermi level it is lowest (0.34) at −0.75 eV.", "The remaining notes are on the crystal's structure and ground state.", "Another structure of this formula, one from Alexandria in space group P4/mmm, lies 46 meV per atom below the crystal."]}, "run_times": {"this_property": ["Our DFT code, r²SCAN single point with density of states (6 atoms, 630 k-points, 4,590-point k-mesh for the density of states, spin-polarised): 71 s on 16 vCPUs (Intel Xeon)."]}}